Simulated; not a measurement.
{"formula": "Fe5Zn2Ga", "space_group": "I4/mmm", "property": "relaxed structure and formation energy", "method": {"name": "r²SCAN", "program": "dft", "known_error": "On magnetic metals in our tests, it missed measured formation enthalpies by 0.08 eV per atom and volumes by 2% on average. Its competing phases and elements may have used any of our builds. Put on one zero, their energies agreed within 0.13 meV per atom in nine of ten, but about one magnetic run in fifty ended in another state."}, "notes": ["A learned potential took the relaxation's first steps, and DFT finished it. No distortion of lower symmetry was looked for, except any that an order of spins or orbitals brings, so the crystal may be unstable against one.", "The hull is built from a list of measured and predicted phases of these elements, in the same method. Most of those were relaxed by a learned potential and then loosely by DFT, which in a few left the potential's cell as it was.", "In our tests the cohesive energies of 22 transition metals missed by 0.4 eV per atom on average, and a compound carries its elements' errors in proportion.", "The states at the Fermi level are averaged over about 0.1 eV.", "A label such as Fe1 counts that element's sites, in the structure's order.", "Our list of phases has no other structure of this formula, so none was compared.", "r²SCAN puts the magnetic metals Cr, Fe and Co too low in energy beside many of their compounds, so one that has been made can seem unstable, most of all where that element is among its competing phases. In our tests, the formation energies of CoSb, Co₂P, Zr₂Co, HfCo₂, FeGe, FeSi and Cr₃Si lay about 0.1 to 0.2 eV per atom above measured ones, but those of Pt's alloys with Cr or Fe (CrPt₃, FePt, FePt₃ and Fe₃Pt) lay about as far below.", "r²SCAN can give a metal moments that are too large, or that the real one lacks, and can choose the wrong order."], "structure": {"cell": {"a": 3.582, "c": 15.426}, "sites": [["Fe", "2a", 0, 0, 0], ["Fe", "8g", 0, 0.5, 0.1242], ["Zn", "4e", 0, 0, 0.2476], ["Ga", "2b", 0, 0, 0.5]], "relaxed_in": "r²SCAN", "before_relaxation": {"source": "a calculated one from the Alexandria database", "space_group": "I4/mmm", "cell": {"a": 3.633, "c": 15.095}, "sites": [["Fe", "2a", 0, 0, 0], ["Fe", "8g", 0, 0.5, 0.1231], ["Zn", "4e", 0, 0, 0.248], ["Ga", "2b", 0, 0, 0.5]]}}, "values": {"formation_energy_eV_per_atom": -0.056, "energy_above_hull_meV_per_atom": 21, "cohesive_energy_eV_per_atom": 3.69, "band_gap_eV": 0.0, "states_at_fermi_level_per_eV_per_atom": 0.43, "unenhanced_sommerfeld_coefficient_mJ_per_K2_per_mol_of_atoms": 1.0, "density_g_per_cm3": 8.05, "volume_Å3_per_atom": 12.37, "magnetic_order": "ferromagnetic", "kind_of_order_is_decided_in_this_method": true, "net_moment_μB_per_formula_unit": 12.72, "dimensions_of_bonding": 3, "is_polar": false, "nearest_neighbours_Å": {"Fe–Fe": 2.53, "Fe–Ga": 2.53, "Zn–Zn": 2.53}, "neighbours": {"Fe1": "4 Ga at 2.53 Å and 8 Fe at 2.62 Å [cuboctahedron]", "Fe2": "6 Fe (4 at 2.53 and 2 at 2.62 Å), 4 Zn (2 at 2.61 and 2 at 2.67 Å) and 2 Ga at 2.62 Å [cuboctahedron]", "Zn": "4 Zn at 2.53 Å and 8 Fe (4 at 2.61 and 4 at 2.67 Å) [cuboctahedron]", "Ga": "12 Fe (4 at 2.53 and 8 at 2.62 Å) [cuboctahedron]"}, "shortest_distances_of_other_pairs_Å": {"Ga–Ga": 3.58, "Zn–Ga": 3.89}, "lowest_mixture_of_other_formulas": [{"formula": "Fe5Ga", "space_group": "C2/m", "share_of_atoms": 0.417, "formation_energy_eV_per_atom": -0.09, "structure_is_by_analogy": true}, {"formula": "Fe4Zn9", "space_group": "I-43m", "share_of_atoms": 0.361, "formation_energy_eV_per_atom": -0.031, "structure_is_from": "the Materials Project"}, {"formula": "Fe3Ga", "space_group": "Pm-3m", "share_of_atoms": 0.222, "formation_energy_eV_per_atom": -0.126, "structure_is_from": "the Materials Project"}], "energy_above_that_mixture_meV_per_atom": 21}, "notes_on_the_results": {"notes": ["The formation energy is relative to ferromagnetic bcc Fe, hcp Zn and α-Ga."]}, "run_times": {"relaxation_and_ground_state": ["The learned potential PET-OMat, first guess at the structure, which DFT may not use (8 atoms): 9 s on 4 vCPUs (AMD EPYC).", "r²SCAN single point, 7 runs (8 atoms): from 8 s (100 k-points, spin-polarised) to 29 s (1,125 k-points, spin-polarised) on 4 vCPUs (AMD EPYC), summing to 2.2 min.", "r²SCAN single point, 8 runs (spin-polarised): from 6 s (16 atoms, 256 k-points, light settings) to 28 s (32 atoms, 128 k-points, light settings) on 16 vCPUs (AMD EPYC), summing to 1.9 min.", "r²SCAN relaxation, 5 runs (spin-polarised): from 11 s (8 atoms, 400 k-points, 7 steps) to 46 s (16 atoms, 192 k-points, 11 steps) on 16 vCPUs (AMD EPYC), summing to 1.8 min.", "r²SCAN single point (8 atoms, 512 k-points, spin-polarised, light settings): 49 s on 4 vCPUs (AMD EPYC).", "r²SCAN single point with band energies (8 atoms, 1,125 k-points, bands at 184 k-points, spin-polarised): 14 s on 16 vCPUs (AMD EPYC).", "Together these used 76 vCPU-minutes."]}}